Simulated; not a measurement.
{"formula": "ZnMn2F6", "space_group": "P4_2/mnm", "property": "band gap", "method": {"name": "HSE06, without phonons or spin–orbit coupling", "program": "dft", "known_error": "We have no test on such salts of divalent manganese, and in our tests on ten ionic halides without moments, to which it gave 4 to 6 eV, HSE06 was 1.1 to 2.6 eV narrower than the measured band gap."}, "notes": ["Excitations within a partly filled d shell can absorb light far below this gap.", "The remaining notes are on the crystal's structure and ground state.", "r²SCAN+U can choose the wrong magnetic order, or give one to a crystal that really has none."], "structure": {"cell": {"a": 4.827, "c": 9.751}, "sites": [["Zn", "2a", 0, 0, 0], ["Mn", "4e", 0, 0, 0.3337], ["F", "4f", 0.2968, 0.2968, 0], ["F", "8j", 0.3077, 0.3077, 0.3392]], "relaxed_in": "r²SCAN+U (U = 1.7 eV on Mn)", "starting_structure": "a calculated one from the Alexandria database"}, "values": {"band_gap_eV": 4.56, "gap_type": "indirect", "valence_top_at": "X", "conduction_bottom_at": "Γ", "least_direct_gap_eV": 4.83, "least_direct_gap_at": "Γ", "sizes_of_the_largest_moments_within_atomic_spheres_μB": {"Mn": 4.27}}, "ground_state": {"method": "r²SCAN+U", "program": "dft", "energy_above_hull_meV_per_atom": 3, "band_gap_eV": 3.36, "magnetic_order": "antiferromagnetic"}, "run_times": {"this_property": ["HSE06 single point with band energies (18 atoms, 32 k-points, bands at 1 k-point, spin-polarised): 53 s on 16 vCPUs (AMD EPYC)."]}}